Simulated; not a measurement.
{"formula": "La2CoSe", "space_group": "Cmcm", "property": "magnetocrystalline anisotropy and orbital moments", "method": {"name": "r²SCAN with spin–orbit coupling, in the projected form, by second variation, summed by tetrahedra", "program": "dft", "known_error": "On 20 ferromagnetic metals in our tests, given their measured structures and orders, it had the measured easy direction for 16 and the anisotropy constant within a factor of two for 10, but another order can reverse its sign. r²SCAN has no unique form for spins that can tilt. On 60 random magnets with small cells, in the DFT code but with smearing, older PAW data and coarser k-meshes, the spin–orbit part in its multicollinear form, which we trust less, differed from the projected form's by a median of 21%, and had the other sign for 6. In the projected form, second variation came within 10% of self-consistent runs for 56 of the 58 of those that had both."}, "notes": ["The anisotropy is for 0 K, and includes the dipolar energy. We haven't tested the orbital moments against measurements.", "An element's sites are numbered as they come in the structure.", "The remaining notes are on the crystal's structure and ground state.", "r²SCAN+rVV10 can give a metal moments that are too large, or that the real one lacks, and can choose the wrong order."], "caution": "The crystal's structure or ground state is in some doubt; see the notes after the results.", "values": {"anisotropy_constant_MJ_per_m3": 0.22, "anisotropy_energy_meV_per_magnetic_atom": 0.15, "easy_axis": "a", "hard_axis": "b", "direction_is_clear_of_the_k_point_error": true, "orbital_moments_μB": {"spins along a": {"La2": -0.011, "Co": 0.076}, "spins along c": {"La2": -0.011, "Co": 0.077}}}, "structure": {"cell": {"a": 4.255, "b": 24.508, "c": 4.186}, "sites": [["La", "4c", 0, 0.0638, 0.25], ["La", "4c", 0, 0.313, 0.25], ["Co", "4c", 0, 0.48, 0.25], ["Se", "4c", 0, 0.1897, 0.25]], "relaxed_in": "r²SCAN+rVV10", "starting_structure": "a calculated one from the Alexandria database"}, "ground_state": {"method": "r²SCAN+rVV10", "program": "dft", "energy_above_hull_meV_per_atom": 98, "magnetic_order": "antiferromagnetic"}, "notes_on_the_results": {"notes": ["In the calculated order, spins are parallel out to 4.19 Å, and opposed in all of the Co–Co pairs at 4.25 Å and in all at 4.84 Å. The real crystal's pattern can be another.", "Spin–orbit coupling is added to the collinear state by second variation. In r²SCAN the spin moments within atomic spheres are La2 ±0.06, Co ±1.68 μB.", "The easiest direction is a. Spins along c cost 0.149 meV per magnetic atom more, and along b, the hardest, 0.407. The barrier between the first two is K = 0.219 MJ/m³, to within about 0.008 from the k-points and how they are summed. The order has less symmetry than the crystal, and this is for the domain whose spins are reversed by the shortest step along [1 −1 0] and kept by that along [110].", "In meV per magnetic atom, the energy along c less that along a is made of +0.170 from spin–orbit coupling in second variation with smearing, +0.010 from removing the smearing and −0.031 from the dipolar fields between the atoms (without a sample's shape). Half the change in each element's spin–orbit energy is La +0.239, Co −0.079, Se +0.006. That splits what two elements cause together equally between them, and would add up to the first part if second order were exact.", "Orbital moments are means over a site's atoms, projected on orthogonalised (Löwdin) atomic orbitals, in second variation, and positive where parallel to the atom's spin.", "The dipolar part is summed over the spin density of the run without spin–orbit coupling. It leaves out each atom's field on itself, taking an atom to be all the points that lie nearest to it. With touching spheres as the atoms, it would be −0.036 meV per magnetic atom, in place of −0.031.", "In its projected form, r²SCAN sees the spin density only along the direction that is being tested, so a tilt of the spins away from that direction has no exchange field.", "The finest k-mesh has 864 points. The directions' energies are summed on it by tetrahedra, which have no smearing but converge more slowly with the k-mesh. The density, the spin and orbital moments and the elements' shares have a Gaussian smearing of 0.1 eV. The PAW data and the cutoff, of 561 eV, are the defaults of the DFT code.", "The remaining notes are on the crystal's structure and ground state.", "In its magnetic order, a distortion shifts atoms by up to 0.01 Å, which is averaged out in the structure that is given."]}, "run_times": {"this_property": ["r²SCAN single point (16 atoms, 108 k-points, spin-polarised): 48 s on 8 vCPUs (Intel Xeon).", "NumPy and SciPy, dipolar sum over the spin density: 8 s on 8 vCPUs (Intel Xeon).", "r²SCAN single point with force-theorem magnetic anisotropy, continued from the converged state (16 atoms, 108 k-points, 864-point k-mesh for the non-self-consistent bands, spin-polarised): 14 min on 8 vCPUs (Intel Xeon).", "Together these used 2.0 vCPU-hours."]}}